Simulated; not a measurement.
{"what": "Modifying a surface, as before an etch: N replaced by 3 F, on bare AlN(10-10)", "coverage": "2 exchanges in the cell, which is 2.2 per nm², or 1/3 for each (1×1) cell of the unreconstructed face", "series": "The coverage changes, through 1, 2, 3, 4 and 6 in the cell.", "method": "Plane-wave PAW DFT in our DFT code, with a smooth cutoff centred on 570 eV, a Γ-centred 2×2 mesh, a dipole correction, and Gaussian smearing of 0.02 eV, extrapolated to zero. Slabs and gases were relaxed in r²SCAN+rVV10. RPBE, rev-vdW-DF2 and HSE06 are single points on the r²SCAN+rVV10 structures and lattice, and of those only rev-vdW-DF2 has dispersion. The cell keeps the untreated lattice, so a modified layer can be strained. Energies have no zero-point, thermal or spin–orbit terms, and none is a barrier. Each slab's energy had a search for lower electronic states, spin-polarised ones included (a lighter one in HSE06). Each gas is the lowest of a few shapes, in each functional's own lowest spin, which needn't be the measured ground state.", "starting_surface": "Al₄₈N₄₈, over 92.6 Å². The slab was cut from the bulk crystal, with 4 bilayers and a bare, relaxed back. The lowest 2 are held.", "search": "Basin hopping with short anneals, on the learned potentials PET-MAD-XS and PET-MAD-S (1.6), which have no spin, tried 7,148 structures, with the added atoms on the surface, in its bonds and beneath it. The lowest structures on like materials, at a lower coverage (repeated at other sites) and with other added elements were also tried here, first on a learned potential. The surface's own atoms could move, but none was added or lost beyond the exchange, which fixes only the net composition. A structure didn't count if a molecule had come off, if two like added atoms had bonded, if one lay among the held atoms, or if it stood over 6 Å above the starting top. DFT calculated 16 of them and relaxed 3, with PET-MAD-S choosing the optimiser's steps. The lowest in this cell needn't be the real surface's form, nor one that it can reach.", "known_errors": "This surface's values haven't been checked against measurements. On elemental metals, r²SCAN+rVV10 overbound 14 measured adatoms by a mean 12% of their bonds (0.41 eV), and RPBE erred by 5%. Against nine measured enthalpies of reactions among main-group gases, the bare electronic energies were off by a mean 2% (0.16 eV) in r²SCAN+rVV10, 8% in RPBE, 5% in rev-vdW-DF2 and 2% in HSE06. Against four of tungsten's fluorides, which also lack spin–orbit coupling, r²SCAN+rVV10 overbound by a mean 7% (0.9 eV). Removal energies haven't been checked against measurements, and aren't etch rates. They can jump by several eV between coverages, with how well the hole heals. Of about 1,600 whose remaining atoms another calculation also reached, a fifth were over 10% lower with the rest in its lowest known form. RPBE's removal energies can be far below the others'. In one test each on Si, TiN and HfO₂, relaxing the slabs in RPBE at its own volume raised them by 1, 5 and 19% (up to 0.65 eV), which closed under a fifth of that difference. A second search, twice as hard and from another seed, ended over 0.05 eV a cell above or below the first in 3 of 78 plain overlayers, and in 33 of 76 rebuilt layers. Those 33 differed by a median 3% of the mean reaction energy (0.04 eV), and four by over 10%. On the same structures and one k-point, VASP differed from our DFT code by a mean 0.7% in both 173 reaction energies (0.01 eV) and 100 removal energies (0.03 eV).", "lowest_structure_in_r²SCAN+rVV10": "The added atoms lie on the surface, and break none of its back bonds. New bonds among the surface's own atoms: 2 Al–N.", "reaction_energies_eV (negative is downhill)": [{"reaction": "N(surface) + 3 HF(g) → 3 F(surface) + NH₃(g)", "mean_from_the_starting_surface": {"r²SCAN+rVV10": -6.65, "RPBE": -5.82, "rev-vdW-DF2": -6.13, "HSE06": -6.2}, "methods_on_its_sign": "they agree", "mean_from_1_to_2_in_the_cell": {"r²SCAN+rVV10": -6.23, "RPBE": -5.42, "rev-vdW-DF2": -5.73, "HSE06": -5.75}}, {"reaction": "N(surface) + 3/2 F₂(g) → 3 F(surface) + 1/2 N₂(g)", "mean_from_the_starting_surface": {"r²SCAN+rVV10": -14.09, "RPBE": -13.11, "rev-vdW-DF2": -13.42, "HSE06": -13.81}, "methods_on_its_sign": "they agree"}], "taking_off_an_atom": {"about": "The energy to take one atom of the surface into the gas, alone or with ligands from within 5 Å. PET-MAD-S ranked up to 12 unlike atoms that have enough within that reach, mostly with only their own and the nearest others, and DFT relaxed what the easiest of those left behind. That had no further search, so each value is an upper bound on its reaction's energy in this cell. A lone atom was taken from a modified site. Bonds and moves are net changes, since a like atom can drop into the hole. Only these products were tried.", "from_this_surface": [{"leaves_as": "AlF₃(g)", "its_unpaired_electrons_in_r²SCAN+rVV10": 0, "energy_eV": {"r²SCAN+rVV10": 7.91, "RPBE": 6.21, "rev-vdW-DF2": 7.16, "HSE06": 7.29}, "methods_on_the_sign": "they agree", "bonds_cut": {"Al–N": 3, "Al–F": 3}, "its_ligands": "It had 1 of its 3 ligands, and took 2 from other atoms.", "atoms_tried": 7, "largest_move_of_the_rest_Å": 0.53}]}, "the_modified_layer": {"about": "All in r²SCAN+rVV10, as means over each group. For the surface's own atoms, two numbers are the values before and after the modification. Bonds are judged by distance. A back bond joins two of the starting surface's atoms, other than H and terminal groups, and counts as broken once it's 25% longer or another atom has gone into it. ICOHP (more negative for a stronger covalent bond, and not a bond energy) and the bond order ICOBI come from our DFT code's own, still provisional projection, and compare only between bonds of the same elements. Bader's charges are left out where their basins are in doubt. Löwdin's depend on the projection, and show only trends.", "added_atoms": [{"atoms": "4 F, bonded to 1 Al", "height_over_those_Å": 1.51, "Bader_charge_e": -0.88, "Löwdin_charge_e": -0.52, "F–Al": {"length_Å": 1.651, "ICOHP_eV": -7.8, "ICOBI": 0.65}}, {"atoms": "2 F, bonded to 2 Al", "height_over_those_Å": 0.69, "Bader_charge_e": -0.94, "Löwdin_charge_e": -0.43, "F–Al": {"length_Å": 1.791, "ICOHP_eV": -5.26, "ICOBI": 0.39}}], "lowest_and_highest_added_atom_over_the_starting_top_Å": [-0.2, 1.7], "mean_distance_to_the_nearest_like_added_atom_Å": {"F": 2.98}, "the_surface's_atoms": [{"atoms": "8 Al, bonded to 1 F of the added atoms", "rise_Å": 0.12, "Bader_charge_e": [2.47, 2.53], "change_of_Löwdin_charge_e": 0.11, "back_bonds_an_atom": {"before": 3.5, "kept": 2.8, "lost_in_the_exchange": 0.8, "new": {"N": 0.2}}, "kept_back_bonds": {"to": "N", "length_Å": [1.861, 1.885], "ICOHP_eV": [-5.81, -5.59], "ICOBI": [0.653, 0.611]}}], "broken_back_bonds_in_the_cell": 0}, "levels_eV": {"about": "The edges are the highest filled and lowest empty levels on the mesh, from the vacuum over the top face. The whole slab's are often states of its untreated back, so the upper half's take only levels with a third or more of their weight above about the starting slab's middle, and can jump by 1 eV or more as a level crosses that share. They are a thin slab's, which may be surface states, and aren't the bulk's ionisation energy or electron affinity.", "edges": {"r²SCAN+rVV10": {"before": {"whole_slab": [-5.83, -2.68], "upper_half": [-5.83, -2.68]}, "after": {"whole_slab": [-8.2, -4.97], "upper_half": [-8.2, -3.92]}}, "HSE06": {"before": {"whole_slab": [-6.3, -2.43], "upper_half": [-6.3, -2.43]}, "after": {"whole_slab": [-8.82, -4.87], "upper_half": [-8.82, -3.75]}}}, "rise_of_the_vacuum_level_over_the_held_atoms'_potential": {"r²SCAN+rVV10": 2.41, "RPBE": 2.37, "rev-vdW-DF2": 2.31, "HSE06": 2.56}}, "other_structures": {"others_that_r²SCAN+rVV10_relaxed_to_within_0.01_to_0.2_eV_a_cell": 1, "some_with_other_sites_or_bonds (which needn't be the next lowest)": [{"r²SCAN+rVV10_energy_above_this_one_eV_a_cell": 0.61, "added_atoms": "4 F bonded to 1 Al; 2 F bonded to 2 Al. Broken bonds of the surface's own: 2. New ones: 4."}]}, "structure": {"about": "Relaxed in r²SCAN+rVV10, in Cartesian Å, and without its 48 deepest atoms.", "cell": [[10.556, 0.0, 0.0], [-4.685, 8.773, 0.0], [0.0, 0.0, 28.0]], "added": ["F 0.54 8.57 12.56", "F 5.88 5.78 12.56", "F 8.31 1.18 12.51", "F 3.01 3.98 12.51", "F 4.75 7.65 10.66", "F 4.29 1.77 10.66"], "others": ["Al 1.00 8.02 11.08", "Al 6.07 5.09 11.08", "Al 2.85 4.60 10.98", "Al 7.88 1.66 10.98", "N 1.64 0.22 10.84", "N -0.68 4.56 10.83", "N 1.97 6.29 10.80", "N 6.97 3.32 10.80", "Al -2.20 7.42 10.72", "Al 0.15 3.02 10.72", "N 4.53 4.61 10.06", "N 6.95 0.26 10.06", "N -0.49 7.49 10.04", "N -3.21 6.04 10.04", "N 1.86 3.20 10.03", "N 9.60 1.70 10.03", "Al 2.63 1.49 10.03", "Al 0.04 0.10 10.03", "Al -2.26 4.39 9.99", "Al 0.35 5.78 9.99", "Al 5.42 2.94 9.92", "Al 3.15 7.36 9.92", "Al 4.31 5.13 8.25", "Al 6.63 0.74 8.25", "Al -0.76 8.06 8.25", "Al 7.02 6.58 8.25", "N 3.02 0.97 8.24", "N 6.13 8.27 8.24", "Al 9.37 2.20 8.20", "Al 1.57 3.68 8.20", "N 5.72 2.40 8.18", "N 3.43 6.81 8.18", "N -2.07 3.87 8.17", "N 0.67 5.33 8.17", "Al 1.37 0.73 7.34", "N -1.88 6.82 7.34", "N 5.94 5.34 7.33", "N 0.87 8.26 7.33", "Al 6.84 3.67 7.33", "Al 1.76 6.59 7.33", "N 0.48 2.40 7.33", "N 3.22 3.89 7.32", "N 8.27 0.95 7.32", "Al -0.99 5.14 7.32", "Al 4.08 2.21 7.32", "Al 4.51 8.07 7.32"]}, "run_times": ["r²SCAN+rVV10 relaxation of the starting surface in our DFT code, with other functionals' single points (96 atoms): 544 s on 16 vCPUs (Intel Xeon).", "r²SCAN+rVV10 relaxations of a gas in our DFT code, with other functionals' single points, 5 runs (2 to 4 atoms): 56 to 1,851 s each on 8 vCPUs (AMD EPYC).", "relaxations with the treatment undone, on the learned potential PET-MAD-S (1.6): 138 s on 16 vCPUs (AMD EPYC).", "HSE06 single points in our DFT code, from r²SCAN+rVV10's states, 2 runs (96 atoms): 525 to 643 s each on 32 vCPUs (AMD EPYC 9755).", "basin hopping on the learned potentials PET-MAD-XS and PET-MAD-S (1.6), 2 runs (100 atoms): 1,476 to 1,551 s each on 16 vCPUs (AMD EPYC).", "r²SCAN+rVV10 relaxations of a coverage's candidates in our DFT code, with other functionals' single points (100 atoms): 1,300 s on 16 vCPUs (Intel Xeon).", "relaxations with a learned potential, and not DFT, 3 runs (100 atoms): 1 to 2 s each on one shared H100.", "r²SCAN+rVV10 relaxations of the surfaces that products leave behind, in our DFT code, with other functionals' single points (96 atoms): 569 s on 16 vCPUs (Intel Xeon)."]}